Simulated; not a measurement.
{"title": "HBr breaking the Si–Si back bond of (*Si)₂(*SiH)SiBr, on Si(100)-(2×1), with one H on each dimer atom", "sort": "cleavage of a back bond", "process": "chemical etching, by neutral molecules or atoms in a vacuum, with no ions, light or solvent", "equation": "(*Si)₂(*SiH)SiBr + HBr(g) → (*Si)(*SiH)SiBr₂ + *SiH", "notation": "A star marks an atom that is bound to the rest of the solid, a dot a dangling bond, and (g) one molecule or atom in the gas.", "surface": "Si(100)-(2×1), with one H on each dimer atom. On the reacting Si atom, Br took the place of H.", "molecules": ["HBr, hydrogen bromide"], "series": [{"series": "A molecule breaks one of a surface atom's bonds (the proton's relay: none; the surface: Si(100)-(2×1), with one H on each dimer atom; the site: 1; the bond: to *Si (a back bond); the atom's end groups: Br; the atom's bonds to the solid: 3)", "what_changes": "the etchant", "here": "HBr"}, {"series": "A molecule breaks one of a surface atom's bonds (the etchant: HBr; the proton's relay: none; the surface: Si(100)-(2×1), with one H on each dimer atom; the site: 1; the atom's end groups: Br; the atom's bonds to the solid: 3; the kind of bond: one to the solid)", "what_changes": "the bond", "here": "to *Si (a back bond)"}, {"series": "A molecule breaks one of a surface atom's bonds (the etchant: HBr; the proton's relay: none; the surface: Si(100)-(2×1), with one H on each dimer atom; the site: 1; the bond: to *Si (a back bond); the atom's bonds to the solid: 3)", "what_changes": "the atom's end groups", "here": "Br"}, {"series": "A molecule breaks one of a surface atom's bonds (the etchant: HBr; the proton's relay: none; the atom's end groups: Br; the atom's bonds to the solid: 3; the kind of bond: one to the solid)", "what_changes": "the surface and its site, and where an atom has unlike bonds the one that breaks", "here": "Si(100)-(2×1), with one H on each dimer atom; site 1; (*Si)₂(*SiH)SiBr; bond to *Si (a back bond)"}, {"series": "A molecule breaks one of a surface atom's bonds (the etchant: HBr; the proton's relay: none; the surface: Si(100)-(2×1), with one H on each dimer atom; the site: 1; the atom's end groups at first: Br; the kind of bond: one to the solid; the earlier steps' gas: HBr)", "what_changes": "the number of earlier steps on that atom, and where an atom has unlike bonds the one that breaks", "here": "0, (*Si)₂(*SiH)SiBr, bond to *Si (a back bond)"}, {"series": "A molecule breaks one of a surface atom's bonds (the etchant: HX; the proton's relay: none; the surface: Si(100)-(2×1), with one H on each dimer atom; the site: 1; the bond: to *Si (a back bond); the atom's end groups: X; the atom's bonds to the solid: 3)", "what_changes": "the halogen X", "here": "Br"}], "method": {"slab": "The slab was cut from the bulk crystal, with 7 atomic layers and an H-capped back. The lowest 2 layers and their H are held. For this record DFT relaxed all but the 32 held atoms of the slab's 80 (Si₅₆H₂₃Br), in a periodic cell of 10.87 by 10.87 Å at 90° (1.18 nm²) that is 27.5 Å high. The cell's sides and the held atoms' places were set beforehand, with our DFT code, another plane-wave PAW code.", "dft": "Plane-wave PAW DFT in VASP 6.6.1, with a cutoff of 500 eV, a 2×2 mesh of k-points shifted from Γ by 0.5 and 0.5 of a step, Gaussian smearing of 0.01 eV and a dipole correction. Each gas is one molecule in a box, at the same cutoff. The PAW datasets are VASP's Br_GW, H_GW and Si, whose projectors are applied in real space on slabs. Structures were converged on r²SCAN+rVV10's own forces, to 0.03 eV/Å unless a doubt says otherwise, by our optimiser, in which a learned potential only chooses the next point. Each energy is then a single point from a fresh start, with its total moment held at a whole number. Where a closed shell on a slab had orbitals that polarise easily, or a narrow gap, a start with opposed moments was tried too, and a triplet if that won, if the gap was narrow or, in r²SCAN+rVV10, if one atom had filled and empty levels close together. A molecule with a small gap was tried at other total moments. Other methods began from r²SCAN+rVV10's moments, and on a slab kept an open shell's total. The lowest state is given, and that search can miss a lower one. The values in HSE06-D3(BJ), rev-vdW-DF2 and RPBE are such single points on r²SCAN+rVV10's structures, and not those methods' own minima or saddles. RPBE has no dispersion term, so can put a state that dispersion binds, as it does a large adsorbed molecule, far too high. Short launches in RPBE start each run, seed its spins, and print the charges of r²SCAN+rVV10's orbitals, which they then hold still. Their energies and forces, of which VASP can warn, aren't used. HSE06's exact exchange is on VASP's coarser grid (PRECFOCK = Fast), which by an estimate puts about 1% of such cases off by 0.02 to 0.05 eV, or over 10% of a small value.", "search": "Paths were searched with the potential PET-MAD (PET-MAD-S 1.6, learned from r²SCAN without spin), with D3(BJ) added. From 2 choices of reacting atoms it relaxed 284 poses with the bonds half made, tried to climb from 2 of them to saddles, and drove the bonds from 30 other starts, and found 3 paths, repeats included. One of the lowest paths was then tried in DFT. A path, or another reaction altogether, may exist. Beside those counts, a second search from 22 new starts, with another learned potential, offered DFT no further path.", "zero_point_terms": "They are harmonic, from the vibrations of 12 atoms at and around the reacting bonds, with all the others held. DFT's are from central differences of 0.03 Å, which soften the turning of an X–H, so that a free H₂'s or HF's reads up to about 200i cm⁻¹. "}, "known_errors": ["Where 17 saddles from the same search were set against experiments, mostly for small molecules on silicon and metals, r²SCAN+rVV10's energy from the gas was off by 0.38 eV on average (70% of their mean size), and too low in 16. Against seven measured activation energies of eliminations from silanes, halodisilanes and germanes in the gas, r²SCAN+rVV10 with zero-point terms was off by 0.18 eV on average (8%), and missed our mark on the changes between like reactions (0.28 eV off, or about 100% of their mean size). On those molecules ωB97M-V (7%) and CCSD(T) (5%) met our marks. The highest step of one atom's removal didn't predict the measured activation energies of eight whole etches of Si and SiO₂, and missed our mark. Three of those, all by halogens or their atoms, had a stage for which no path to a stable product was found, and the other five were off by 0.8 eV on average (about 80%). These checks, and any counts of repeated searches, are from calculations in our DFT code, another code. The quickest 26 of 28 steps that were searched afresh in both codes had the same sort of outcome, though in one a search found only a part of the path. Their r²SCAN+rVV10 barriers and other energies differed by a mean 0.018 eV (under 2%), and by at most 0.05 eV but for two reaction energies (0.13 and 0.28 eV), whose searches probably found different products. The other 2 weren't compared.", "In a random 44 steps with a whole barrier, a harder search from another seed moved that by a mean 0.04 eV (3%), and lowered no highest saddle by over 0.05 eV, but in two it found only a barrier 0.3 or 0.5 eV (5 or 48%) higher. Of eight with a partial or stray path, it lowered one by 1.05 eV (75% of those barriers' mean). Of 11 with no barrier, it gave a saddle in one. ", "Energies are electronic ones, extrapolated to no smearing, with no zero-point, thermal or entropy terms and no spin–orbit coupling. They hold for this slab and coverage, and the slab's size wasn't varied for this case."], "doubts": ["This is the flat monohydride, whereas a wafer that was last cleaned in HF is rougher and richer in H."], "reacting_bonds": {"mechanism_searched": "The reacting Si atom gains Br, and the Si atom from which it parts gains H.", "where_the_product's_search_began": "directly", "bonds_to_form": ["Si49–Br81", "Si41–H82"], "bonds_to_break": ["Br81–H82", "Si49–Si41"]}, "outcome": "No path for this step was found, so the barrier is unknown. The search ended thus: “It reacted in another way first.” The product is the lowest that a separate search with the potential found, relaxed by DFT.", "values": [{"quantity": "barrier", "definition": "No path was found.", "eV": null}, {"quantity": "adsorption energy", "definition": "The energy of the adsorbed complex less that of the reactants apart. It's negative where the gas binds, before it reacts. Only places near the reacting sites were searched.", "eV": {"r²SCAN+rVV10": -0.18, "HSE06-D3(BJ)": -0.25, "rev-vdW-DF2": -0.2, "RPBE": 0.02}, "agreement": "The slab's 3 methods with dispersion agree on the sign, and span 0.07 eV, or 39% of r²SCAN+rVV10's value.", "zero_point_term_to_add_eV": {"r²SCAN+rVV10": 0.02}}, {"quantity": "reaction energy", "definition": "The energy of the surface after the step less that of the reactants apart. It's negative where the step releases energy.", "eV": {"r²SCAN+rVV10": -0.06, "HSE06-D3(BJ)": -0.07, "rev-vdW-DF2": -0.08, "RPBE": 0.51}, "agreement": "The slab's 3 methods with dispersion agree on the sign, and span 0.02 eV. RPBE, without dispersion, has the opposite sign to r²SCAN+rVV10.", "zero_point_term_to_add_eV": {"r²SCAN+rVV10": 0.06}}], "states": {"about": "All of these are r²SCAN+rVV10's, unless a key names another method. An atom's number is its place in the cell, and a bonded neighbour is any atom within about 1.3 times the sum of the covalent radii, which at a saddle can be a mere contact. Energies count from the surface before the step, with any arriving gas far away. Stiff vibrations are the harmonic ones above 1300 cm⁻¹, of the atoms around the reacting bonds alone. A slab's gap and edges are those of the whole thin slab at its k-points, surface states and underside included, so they aren't the material's own. Those points omit Γ, so they can overstate even the slab's gap, and serve only to compare states. Where a molecule has no bound empty level, its LUMO is a state of its box. The dipole is the whole cell's, and is positive where its positive end is on top. Bader's charges are left out where their basins were doubtful, and on a slab with covalent bonds between like atoms, where their signs can mislead. Hirshfeld's are on another scale, and are usually several times smaller. ", "in_order": [{"state": "the surface before the step", "is": "a minimum", "lengths_Å": {"Si49–Si41": 2.35}, "stiff_vibrations_per_cm": [2165, 2167], "bonded_neighbours_Å": {"Si41": "Si37 2.35, Si49 2.35, Si50 2.36, Si34 2.38", "Si49": "Br80 2.25, Si41 2.35, Si48 2.35, Si52 2.41"}, "hirshfeld_charges_e": {"Si41": -0.01, "Si49": 0.08}, "gap_eV": {"r²SCAN+rVV10": 1.67, "HSE06-D3(BJ)": 2.1}, "band_edges_from_the_vacuum_eV": {"r²SCAN+rVV10": {"highest_filled": -5.46, "lowest_empty": -3.78}, "HSE06-D3(BJ)": {"highest_filled": -5.71, "lowest_empty": -3.61}}, "dipole_e_Å": -0.09}, {"state": "the arriving gas", "is": "a molecule of HBr", "lengths_Å": {"Br81–H82": 1.42}, "stiff_vibrations_per_cm": [2650], "bonded_neighbours_Å": {"Br81": "H82 1.42", "H82": "Br81 1.42"}, "hirshfeld_charges_e": {"Br81": -0.09, "H82": 0.09}, "homo_lumo_gap_eV": {"r²SCAN+rVV10": 6.77, "HSE06-D3(BJ)": 7.31}}, {"state": "the adsorbed complex", "is": "a minimum off the path, the lowest that was found with the gas whole, which may lie at another site", "energy_eV": -0.18, "lengths_Å": {"Br81–H82": 1.43, "H82–Br80": 2.5, "Br81–Br80": 3.9}, "stiff_vibrations_per_cm": [2166, 2173, 2475], "bonded_neighbours_Å": {"Br80": "Si49 2.27", "Br81": "H82 1.43", "H82": "Br81 1.43"}, "hirshfeld_charges_e": {"Br80": -0.06, "Br81": -0.08, "H82": 0.04}, "gap_eV": {"r²SCAN+rVV10": 1.67, "HSE06-D3(BJ)": 2.1}, "dipole_e_Å": -0.24}, {"state": "the surface after the step", "is": "a minimum", "energy_eV": -0.06, "lengths_Å": {"Si49–Br81": 2.26, "Si41–H82": 1.5, "Br81–H82": 2.71, "Si49–Si41": 3.49}, "stiff_vibrations_per_cm": [2060, 2172, 2186], "bonded_neighbours_Å": {"Si41": "H82 1.50, Si37 2.32, Si34 2.34, Si50 2.35", "Si49": "Br81 2.26, Br80 2.28, Si52 2.41, Si48 2.43", "Br81": "Si49 2.26", "H82": "Si41 1.50"}, "hirshfeld_charges_e": {"Si41": 0.05, "Si49": 0.16, "Br81": -0.06, "H82": -0.1}, "gap_eV": {"r²SCAN+rVV10": 1.76, "HSE06-D3(BJ)": 2.2}, "band_edges_from_the_vacuum_eV": {"r²SCAN+rVV10": {"highest_filled": -5.63, "lowest_empty": -3.87}, "HSE06-D3(BJ)": {"highest_filled": -5.9, "lowest_empty": -3.7}}, "dipole_e_Å": -0.2}]}, "structures": {"about": "Positions in Å of the reacting groups and the atoms that hold them, with the vacuum along +z. The minima and saddles are r²SCAN+rVV10's. The slab is periodic in its plane, so two bonded atoms may be printed a cell apart.", "the surface before the step": "Si34 2.71 8.16 12.48; Si37 5.44 5.43 12.22; Si41 4.16 6.73 13.71; Si48 1.42 3.99 13.71; Si49 3.23 4.93 14.89; Si50 5.94 7.64 14.94; Si52 4.93 3.22 14.93; Br80 2.63 5.52 16.98", "the surface after the step": "Si34 2.70 8.21 12.40; Si37 5.46 5.43 12.16; Si41 4.20 6.81 13.54; Si48 1.40 3.92 13.90; Si49 3.02 4.31 15.66; Si50 5.91 7.64 14.92; Si52 5.03 3.14 15.03; Br80 2.60 2.93 17.43; Br81 2.85 6.26 16.79; H82 3.32 5.77 14.16"}, "run_times": ["r²SCAN+rVV10 relaxation in VASP, with the learned potential PET-MAD choosing the steps (80 atoms): 707 s on 16 vCPUs (AMD EPYC).", "r²SCAN+rVV10 single point in VASP, after a rough start in RPBE, 7 runs (80 to 82 atoms): 246 to 578 s each on 32 vCPUs (AMD EPYC, Intel Xeon).", "search for the step's paths with the learned potential PET-MAD and D3(BJ), 2 runs (82 atoms): 1,893 to 1,906 s each on 16 vCPUs (AMD EPYC).", "starts for a second search with the learned potential PET-MAD and D3(BJ), 2 runs (82 atoms): 158 to 239 s each on 8 vCPUs (AMD EPYC).", "searches for saddles and their ends with a learned potential, and not DFT, 2 runs (82 atoms): 54 to 122 s each on one shared H100.", "r²SCAN+rVV10 relaxation in VASP, with the learned potential PET-MAD choosing the steps, 6 runs (80 to 82 atoms): 162 to 610 s each on 32 vCPUs (AMD EPYC).", "r²SCAN+rVV10 relaxation of a molecule in VASP, with the learned potential PET-MAD choosing the steps (2 atoms): 61 s on 8 vCPUs (AMD EPYC).", "r²SCAN+rVV10 single point of a molecule in VASP, after a rough start in RPBE (2 atoms): 95 s on 8 vCPUs (AMD EPYC).", "r²SCAN+rVV10 search for saddles and their ends in VASP, with the learned potential PET-MAD choosing the steps, 2 runs (82 atoms): 4,593 to 4,994 s each on 32 vCPUs (AMD EPYC).", "search for the lowest product with the learned potential PET-MAD and D3(BJ) (82 atoms): 186 s on 16 vCPUs (AMD EPYC).", "rev-vdW-DF2 single point of a molecule in VASP, after a rough start in RPBE (2 atoms): 32 s on 8 vCPUs (AMD EPYC).", "RPBE single point of a molecule in VASP, after a rough start in RPBE (2 atoms): 15 s on 8 vCPUs (AMD EPYC).", "HSE06-D3(BJ) single point of a molecule in VASP, after a rough start in RPBE (2 atoms): 23 s on 8 vCPUs (AMD EPYC).", "rev-vdW-DF2 single point in VASP, after a rough start in RPBE, 4 runs (80 to 82 atoms): 235 to 354 s each on 16 vCPUs (AMD EPYC, Intel Xeon).", "RPBE single point in VASP, after a rough start in RPBE, 4 runs (80 to 82 atoms): 154 to 194 s each on 16 vCPUs (AMD EPYC, Intel Xeon).", "HSE06-D3(BJ) single point in VASP, after a rough start in RPBE, 4 runs (80 to 82 atoms): 740 to 1,073 s each on 32 vCPUs (AMD EPYC, Intel Xeon).", "r²SCAN+rVV10 force constants by finite differences in VASP, 4 runs (80 to 82 atoms): 4,755 to 6,292 s each on 32 vCPUs (AMD EPYC).", "r²SCAN+rVV10 force constants by finite differences in VASP (2 atoms): 238 s on 8 vCPUs (AMD EPYC)."]}